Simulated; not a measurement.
{"title": "Selective deposition: binding and first reactions of Hf(NO₃)₄ [tetrakis(nitrato)hafnium] on amorphous HfO₂ with 6.7 OH per nm²", "notation": "A star marks what is bound to the surface. NO₃ is nitrato.", "series": [{"series": "Selective deposition: Hf(NO₃)₄ [tetrakis(nitrato)hafnium] on each surface", "what_changes": "the surface"}, {"series": "Selective deposition: each precursor on amorphous HfO₂ with 6.7 OH per nm²", "what_changes": "the precursor"}], "method": {"slab": "The slab was cut from a glass that the learned potential PET-MAD-S 1.6 quenched from the melt, and that r²SCAN+rVV10 relaxed to zero stress. Its lower part is held, and carries three split water molecules. That potential placed the water, and annealed the slab, and r²SCAN+rVV10 then chose among several forms. For this record DFT relaxed all but the 49 held atoms of the slab's 105 (Hf₂₈H₁₄O₆₃), in a periodic cell of 11.05 by 10.82 Å at 92° (1.19 nm²) that is 35 Å high.", "dft": "Plane-wave PAW DFT, with a cutoff of 540 eV (around which the plane waves fade out), the Γ point alone, Gaussian smearing of 0.01 eV and a dipole correction. Each gas is one molecule in a box, at the same cutoff. Structures were converged on r²SCAN+rVV10's own forces, to 0.03 eV/Å unless a doubt says otherwise, by our optimiser, in which a learned potential only chooses the next point. Each energy is then a single point with a search for lower electronic states, magnetic ones included. The values in HSE06-D3(BJ), optB88-vdW, rev-vdW-DF2 and ωB97M-V are such single points on r²SCAN+rVV10's structures, and not those methods' own minima or saddles.", "search_for_poses": "Poses of the whole molecule were proposed by the learned potential PET-MAD-S 1.6.0 and another learned potential, from 240 starts and by brief heating. DFT relaxed 6 of the lowest. The bound state is the lowest that stayed whole, of those and of the reactions' own starts, and a lower one may exist.", "search_for_reactions": "The sorts of reaction were chosen by rule, from the molecule's groups and the face's sites. Each was searched with the potential PET-MAD (PET-MAD-S 1.6, learned from r²SCAN without spin), with D3(BJ) added, from many docked starts at a few sites of each kind and from the lowest poses, by climbing from half-made bonds and by driving them. A second search with a learned potential proposed further paths. DFT followed the likeliest paths of the likeliest sorts, going by their tops and by how firmly their products are held. A product is its own path's, where one was joined, and a lower one may lie at another site. A saddle has a negative curvature in DFT, and was followed down on both sides. No barrier was searched for between the gas, the bound state and a path's own start. A lower path, or another reaction altogether, may exist.", "warnings": "The optimiser's points go through the program's interface for dynamics, which can warn of a trajectory's energy whenever the search jumps to an unrelated structure. A real change of electronic state at a given structure shows against its single point, and is then listed as a doubt.", "states": "All of these are r²SCAN+rVV10's, unless a key names another method. An atom's number is its place in the cell, and a bonded neighbour is any atom within about 1.3 times the sum of the covalent radii, which at a saddle can be a mere contact. Energies count from the surface before the step, with any arriving gas far away. An imaginary wavenumber is from DFT's curvature along a direction that the optimiser's model gave, so its size is a lower limit. A slab's gap and edges are those of the whole thin slab at its k-points, surface states and underside included, so they aren't the material's own. Where a molecule has no bound empty level, its LUMO is a state of its box. The dipole is the whole cell's, and is positive where its positive end is on top. Lists of vibrations hold the other atoms still, and so can give a smaller imaginary one. Positions are those of the molecule and the atoms that hold it, with the vacuum along +z."}, "known_errors": ["This method's transition states missed our check against measurements: r²SCAN+rVV10 put 18 of 19, mostly of small molecules on silicon and metals, lower against the gas than experiments do, and was off by 0.38 eV on average (76% of their mean size, or 3.7 decades in a rate at 250 °C), and rev-vdW-DF2 by 0.30 eV (59%). A second check judged r²SCAN+rVV10's mean errors by pass marks that we fixed beforehand. Its measurements are mostly of small molecules, and its desorptions mostly of weakly bound ones, near 200 K. The 55 free-energy barriers to desorption from metals were 22% off, mostly too high, which passes, but is no better than guessing one value for all (rev-vdW-DF2 was 30% off, mostly too low, and misses). Without Au and Ag r²SCAN+rVV10's error is 32%, which would miss. The 31 on bare oxides and graphite were 18% off, which passes (rev-vdW-DF2 was 29% off, and misses). The 20 prefactors of desorption were 1.5 decades off, mostly too high, which only just passes, but is no better than guessing one value for all. The 16 free-energy barriers to a first reaction on metals were 26% off, mostly too low, which misses (rev-vdW-DF2 was 26% off, mostly too low, and misses). The 14 free-energy barriers to a layer's decomposition on metals were 51% off, mostly too high, which misses, and is no better than guessing one value for all (rev-vdW-DF2 was 50% off, and misses). The worst was four times too high, in a perfect layer that left its fragments no free site, and 3 more layers gave no value. The 10 chances that a precursor reacts at a collision were 4.2 decades off, too high in 8, which misses, and is no better than guessing one value for all (rev-vdW-DF2 was 4.0 decades off, too high in 8, and misses). About half of those references are our estimates from the dose that saturates a face, whereas the calculation is for its best site. The 12 chances that H₂ or CH₄ reacts at a collision with a metal were 1.6 decades off, too high in 12, which passes (rev-vdW-DF2 was 1.0 decades off, too high in 10, and passes). The 43 full layers' densities were 27% off, which misses. On metals the outcome was right for 42 of 43 molecules that react on heating, and 18 of 27 that leave whole, which misses. Another 5 of its slowest cases hadn't ended. No rate was checked for a precursor of Mo, Ru or Hf, on a native oxide, or for any precursor on a layer.", "In r²SCAN+rVV10, 39 bound states moved by 0.02 eV on average (1% of the binding), and by 0.2 eV at most. The tops of 34 fastest reactions moved by 0.11 eV (11% of the barrier): four were lower by 0.1 to 0.5 eV, and three were higher, the worst by 0.8 and 1.2 eV. Once a slower reaction's top fell by 0.5 eV, which made it the fastest. Both searches share their potentials and their rules for sites, so they can miss the same path.", "Outside the rates, energies are electronic ones, extrapolated to no smearing, with no zero-point, thermal or entropy terms and no spin–orbit coupling. They hold for this slab and coverage, and the slab's size wasn't varied for this case.", "The face is one ideal slab, without steps, defects or impurities other than any that its description names, and it carries one such molecule in each cell.", "These are calculated steps on ideal slabs, and no forecast of whether or where a film grows, even where the methods agree. A rule that we built on such steps called 22 of 50 published cases of selective deposition rightly (44%), where always saying “no selectivity” gets 25."], "doubts": ["This is one patch of 1.2 nm² of one glass, whose sites differ from each other and from other patches'.", "Some of these results are doubtful; see the notes after them."], "binding": {"value": {"quantity": "adsorption energy, which is negative where it binds. With its sign turned it's the barrier to desorption, if none lies in the way of adsorption", "eV": {"r²SCAN+rVV10": -2.53, "HSE06-D3(BJ)": -2.46, "optB88-vdW": -2.38, "rev-vdW-DF2": -2.03, "ωB97M-V": -2.56}, "agreement": "The slab's 5 methods with dispersion agree on the sign, and span 0.53 eV, or 21% of r²SCAN+rVV10's value."}, "relaxed_poses_above_the_lowest_in_r²SCAN+rVV10_eV": "0.00, 0.04, 0.20, 0.32, 0.38, 0.59. These are the relaxations' own energies, before any search for a lower magnetic state.", "held_by": "1 bond between its Hf and the face's O, 1 bond between its O and the face's Hf and 3 hydrogen bonds between its O and the face's H", "shortest_distances_Å": {"its Hf to the face's O": 2.08, "its O to the face's Hf": 2.61, "its O to the face's H": 1.91}, "its_most_stretched_bond": "Hf–O, by 6%", "states": {"the surface alone": {"bonded_neighbours_Å": {"Hf69": "O80 2.08, O76 2.10, O57 2.13, O40 2.16, O83 2.18, O67 2.22, O54 2.30", "O100": "H101 0.97, Hf71 2.00"}, "bader_charges_e": {"Hf69": 2.72, "O100": -1.28}, "gap_eV": {"r²SCAN+rVV10": 4.29, "HSE06-D3(BJ)": 5.31}, "band_edges_from_the_vacuum_eV": {"r²SCAN+rVV10": {"highest_filled": -5.69, "lowest_empty": -1.4}, "HSE06-D3(BJ)": {"highest_filled": -6.39, "lowest_empty": -1.07}}, "dipole_e_Å": 0.45}, "the free molecule": {"bonded_neighbours_Å": {"Hf106": "8 O at 2.18 to 2.18, N112 2.62, N120 2.62, N108 2.62, N116 2.62", "O114": "N112 1.29, Hf106 2.18"}, "bader_charges_e": {"Hf106": 2.7, "O114": -0.6}, "homo_lumo_gap_eV": {"r²SCAN+rVV10": 4.41, "HSE06-D3(BJ)": 5.88}}, "the bound molecule": {"bonded_neighbours_Å": {"Hf69": "8 O at 2.07 to 2.61", "O100": "H101 1.01, Hf106 2.08, Hf71 2.11", "Hf106": "9 O at 2.08 to 2.32, N116 2.68, N120 2.68, N112 2.71, N108 2.75", "O114": "N112 1.31, Hf106 2.23, Hf69 2.61"}, "bader_charges_e": {"Hf69": 2.73, "O100": -1.32, "Hf106": 2.72, "O114": -0.67, "sum over the atoms from the gas": -0.21}, "gap_eV": {"r²SCAN+rVV10": 2.69, "HSE06-D3(BJ)": 3.87}, "dipole_e_Å": -0.18}}, "vibrations": {"method": "r²SCAN+rVV10, harmonic, with imaginary wavenumbers written as negative", "moving_atoms": "H3HfN4O13", "zero_point_energy_less_the_reactants_eV": 0.07, "wavenumbers_per_cm": [3613, 3540, 2918, 1669, 1647, 1594, 1561, 1321, 1288, 1254, 1246, 1216, 1064, 1054, 1035, 1018, 902, 882, 817, 807, 803, 802, 797, 794, 788, 784, 776, 715, 710, 708, 706, 550, 545, 526, 454, 321, 311, 307, 301, 287, 283, 272, 249, 241, 235, 230, 225, 216, 208, 186, 160, 135, 127, 115, 108, 90, 80, 75, 64, 57, 39, 34, 27]}, "positions_Å": "Hf69 10.17 8.63 14.85; Hf71 7.53 6.61 15.30; O100 7.34 6.94 17.38; H101 6.49 6.60 17.78; Hf106 8.98 7.00 18.67; O107 9.21 4.93 17.67; N108 8.30 4.35 18.36; O109 7.94 3.22 18.14; O110 7.81 5.08 19.28; O111 10.26 8.72 19.43; N112 10.31 9.33 18.31; O113 10.91 10.33 18.10; O114 9.60 8.72 17.40; O115 7.58 8.68 19.32; N116 7.60 8.32 20.55; O117 7.02 8.88 21.42; O118 8.32 7.26 20.73; O119 11.13 6.63 18.11; N120 11.36 5.86 19.12; O121 12.39 5.25 19.26; O122 10.39 5.81 19.94"}, "reactions": [{"sort": "exchange of its NO₃ with the face's O–H", "equation": "O–H* + Hf(NO₃)₄ → O–Hf(NO₃)₃* + HNO₃", "reacting_bonds": {"where_the_path's_search_began": "at an OH bonded to two Hf, with that group's own hydrogen, from a start that also touches an O atom bonded to three Hf", "bonds_to_form": ["H98–O107", "Hf106–O97"], "bonds_to_break": ["O97–H98"], "pairs_that_the_search_drew_together": ["Hf106–O78"], "bonds_free_to_break_or_stay": ["Hf106–O107", "Hf106–O110"]}, "outcome": "Two saddles were found on the path.", "values": [{"quantity": "barrier, from the bound molecule to the highest saddle", "eV": {"r²SCAN+rVV10": 0.96, "HSE06-D3(BJ)": 0.97, "optB88-vdW": 0.86, "rev-vdW-DF2": 0.89, "ωB97M-V": 0.91}, "agreement": "The slab's 5 methods with dispersion span 0.11 eV, or 11% of r²SCAN+rVV10's value."}, {"quantity": "energy of the highest saddle, from the reactants apart", "eV": {"r²SCAN+rVV10": -1.57, "HSE06-D3(BJ)": -1.49, "optB88-vdW": -1.52, "rev-vdW-DF2": -1.14, "ωB97M-V": -1.65}, "agreement": "The slab's 5 methods with dispersion agree on the sign, and span 0.51 eV, or 32% of r²SCAN+rVV10's value."}, {"quantity": "reaction energy with all the products on the surface, from the reactants apart", "eV": {"r²SCAN+rVV10": -1.79, "HSE06-D3(BJ)": -1.69, "optB88-vdW": -1.71, "rev-vdW-DF2": -1.31, "ωB97M-V": -1.9}, "agreement": "The slab's 5 methods with dispersion agree on the sign, and span 0.59 eV, or 33% of r²SCAN+rVV10's value."}, {"quantity": "reaction energy with the by-product in the gas, from the reactants apart", "eV": {"r²SCAN+rVV10": -1.39, "HSE06-D3(BJ)": -1.43, "optB88-vdW": -1.32, "rev-vdW-DF2": -1.08, "ωB97M-V": -1.44}, "agreement": "The slab's 5 methods with dispersion agree on the sign, and span 0.36 eV, or 26% of r²SCAN+rVV10's value."}, {"quantity": "desorption energy of the by-product, which includes the surface's relaxation afterwards, with no barrier searched for", "eV": {"r²SCAN+rVV10": 0.4, "HSE06-D3(BJ)": 0.26, "optB88-vdW": 0.39, "rev-vdW-DF2": 0.23, "ωB97M-V": 0.46}, "agreement": "The slab's 5 methods with dispersion agree on the sign, and span 0.23 eV, or 58% of r²SCAN+rVV10's value."}], "states": [{"state": "the path's start", "is": "a minimum", "energy_eV": -1.77, "lengths_Å": {"H98–O107": 2.06, "Hf106–O97": 2.17, "O97–H98": 0.97, "Hf106–O78": 3.67, "Hf106–O110": 2.26}, "bonded_neighbours_Å": {"O78": "Hf62 2.01, Hf79 2.11, Hf84 2.18", "O97": "H98 0.97, Hf106 2.17, Hf79 2.29, Hf55 2.52", "H98": "O97 0.97", "Hf106": "9 O at 2.17 to 2.31, N120 2.63, N112 2.67, N116 2.70, N108 2.72", "O107": "N108 1.29, Hf106 2.28", "O110": "N108 1.28, Hf106 2.26"}, "bader_charges_e": {"O78": -1.34, "O97": -1.31, "H98": 0.6, "Hf106": 2.71, "O107": -0.65, "O110": -0.59, "sum over the atoms from the gas": -0.17}, "gap_eV": {"r²SCAN+rVV10": 2.3, "HSE06-D3(BJ)": 3.47}, "dipole_e_Å": -0.14, "other_bonds_since_the_reactants": "Hf73–O117 formed"}, {"state": "saddle 1", "is": "a saddle", "energy_eV": -1.57, "lengths_Å": {"H98–O107": 1.98, "Hf106–O97": 2.17, "O97–H98": 0.97, "Hf106–O78": 2.76, "Hf106–O107": 2.5, "Hf106–O110": 2.26}, "angles_deg": {"O97–H98–O107": 110, "Hf106–O107–H98": 70, "H98–O97–Hf106": 105, "O107–Hf106–O97": 64, "O110–Hf106–O97": 116}, "imaginary_wavenumber_per_cm": 49, "bonded_neighbours_Å": {"O78": "Hf62 2.03, Hf79 2.16, Hf84 2.38", "O97": "H98 0.97, Hf106 2.17, Hf79 2.30, Hf55 2.33", "H98": "O97 0.97", "Hf106": "9 O at 2.17 to 2.50, N120 2.64, N112 2.68, N116 2.74", "O107": "N108 1.27, Hf106 2.50", "O110": "N108 1.29, Hf106 2.26"}, "bader_charges_e": {"O78": -1.36, "O97": -1.31, "H98": 0.61, "Hf106": 2.71, "O107": -0.64, "O110": -0.62}, "gap_eV": {"r²SCAN+rVV10": 2.54, "HSE06-D3(BJ)": 3.7}, "dipole_e_Å": -0.28, "other_bonds_since_the_reactants": "Hf73–O117 formed"}, {"state": "intermediate 1", "is": "a minimum", "energy_eV": -2.31, "lengths_Å": {"H98–O107": 1.58, "Hf106–O97": 2.16, "O97–H98": 1.01, "Hf106–O78": 2.09, "Hf106–O107": 3.58, "Hf106–O110": 2.17}, "bonded_neighbours_Å": {"O97": "H98 1.01, Hf106 2.16, Hf79 2.25, Hf55 2.30", "H98": "O97 1.01", "Hf106": "8 O at 2.09 to 2.29, N120 2.68, N112 2.72", "O107": "N108 1.26", "O110": "N108 1.30, Hf106 2.17"}, "bader_charges_e": {"O78": -1.37, "O97": -1.35, "H98": 0.65, "Hf106": 2.74, "O107": -0.59, "O110": -0.69}, "gap_eV": {"r²SCAN+rVV10": 2.81, "HSE06-D3(BJ)": 4.0}, "dipole_e_Å": -0.45, "other_bonds_since_the_reactants": "Hf73–O117 formed, and O78–Hf84, Hf106–N108 and Hf106–O115 parted"}, {"state": "saddle 2", "is": "a saddle", "energy_eV": -1.72, "lengths_Å": {"H98–O107": 0.99, "Hf106–O97": 2.02, "O97–H98": 2.19, "Hf106–O78": 2.12, "Hf106–O107": 3.7, "Hf106–O110": 2.44}, "angles_deg": {"O97–H98–O107": 122, "Hf106–O107–H98": 39, "H98–O97–Hf106": 91, "O107–Hf106–O97": 49, "O110–Hf106–O97": 76}, "imaginary_wavenumber_per_cm": 128, "bonded_neighbours_Å": {"O78": "Hf62 2.05, Hf106 2.12, Hf79 2.32, Hf84 2.44", "O97": "Hf106 2.02, Hf79 2.15, Hf55 2.21", "H98": "O107 0.99", "Hf106": "9 O at 2.02 to 2.44, N112 2.71, N120 2.71, N116 2.79", "O107": "H98 0.99, N108 1.35", "O110": "N108 1.23, Hf106 2.44"}, "bader_charges_e": {"O78": -1.37, "O97": -1.34, "H98": 0.65, "Hf106": 2.71, "O107": -0.65, "O110": -0.55}, "gap_eV": {"r²SCAN+rVV10": 2.13, "HSE06-D3(BJ)": 3.32}, "dipole_e_Å": -0.05, "other_bonds_since_the_reactants": "Hf73–O117 formed, and Hf106–N108 parted"}, {"state": "the path's end", "is": "a minimum", "energy_eV": -1.79, "lengths_Å": {"H98–O107": 1.01, "Hf106–O97": 2.0, "O97–H98": 2.7, "Hf106–O78": 2.12, "Hf106–O107": 3.73, "Hf106–O110": 2.46}, "bonded_neighbours_Å": {"O78": "Hf62 2.05, Hf106 2.12, Hf79 2.32, Hf84 2.41", "O97": "Hf106 2.00, Hf79 2.15, Hf55 2.18", "H98": "O107 1.01", "Hf106": "9 O at 2.00 to 2.46, N112 2.70, N120 2.75, N116 2.78", "O107": "H98 1.01, N108 1.35", "O110": "N108 1.24, Hf106 2.46"}, "bader_charges_e": {"O78": -1.36, "O97": -1.33, "H98": 0.66, "Hf106": 2.71, "O107": -0.65, "O110": -0.55}, "gap_eV": {"r²SCAN+rVV10": 2.22, "HSE06-D3(BJ)": 3.41}, "dipole_e_Å": 0.0, "other_bonds_since_the_reactants": "Hf73–O117 formed, and Hf106–N108 parted"}, {"state": "the surface after the step", "is": "a minimum", "lengths_Å": {"Hf106–O97": 2.05, "Hf106–O78": 2.12}, "bonded_neighbours_Å": {"O97": "Hf106 2.05, Hf55 2.08, Hf79 2.11", "Hf106": "9 O at 2.05 to 2.34, N112 2.68, N120 2.72, N116 2.74"}, "bader_charges_e": {"O78": -1.37, "O97": -1.33, "Hf106": 2.71}, "gap_eV": {"r²SCAN+rVV10": 3.04, "HSE06-D3(BJ)": 4.24}, "band_edges_from_the_vacuum_eV": {"r²SCAN+rVV10": {"highest_filled": -6.87, "lowest_empty": -3.83}, "HSE06-D3(BJ)": {"highest_filled": -7.58, "lowest_empty": -3.34}}, "dipole_e_Å": -0.27, "other_bonds_since_the_reactants": "Hf79–O115 and O94–Hf106 formed"}, {"state": "the leaving gas", "is": "a molecule of NHO₃", "lengths_Å": {"H98–O107": 0.97}, "bonded_neighbours_Å": {"H98": "O107 0.97", "O107": "H98 0.97, N108 1.42", "O110": "N108 1.21"}, "bader_charges_e": {"H98": 0.6, "O107": -0.68, "O110": -0.44}, "homo_lumo_gap_eV": {"r²SCAN+rVV10": 5.13, "HSE06-D3(BJ)": 6.71}}], "vibrations_at_its_top": {"method": "r²SCAN+rVV10, harmonic, with imaginary wavenumbers written as negative", "moving_atoms": "H3HfN4O15", "zero_point_energy_less_the_reactants_eV": 0.08, "wavenumbers_per_cm": [3799, 3617, 3615, 1681, 1653, 1622, 1549, 1348, 1285, 1250, 1234, 1068, 1064, 1038, 1029, 1018, 852, 828, 805, 800, 798, 796, 789, 784, 780, 777, 770, 720, 715, 707, 704, 608, 550, 523, 491, 477, 450, 425, 352, 327, 315, 312, 300, 295, 287, 283, 272, 261, 247, 233, 210, 204, 198, 189, 167, 162, 153, 142, 125, 109, 91, 84, 78, 73, 58, 48, 42, 25, -32]}, "positions_Å": {"saddle 1": "Hf55 4.21 4.73 16.79; Hf62 -0.83 5.13 14.59; Hf73 -3.11 0.16 15.21; O78 0.67 4.92 15.94; Hf79 1.86 3.33 15.10; Hf84 1.94 6.85 15.36; O97 2.24 3.61 17.36; H98 2.72 2.87 17.77; Hf106 0.35 3.71 18.41; O107 1.44 1.47 18.32; N108 0.68 1.02 19.23; O109 0.76 -0.08 19.69; O110 -0.20 1.88 19.61; O111 -1.03 5.43 18.13; N112 -0.18 6.34 18.42; O113 -0.42 7.51 18.44; O114 0.99 5.85 18.67; O115 -0.68 2.42 16.87; N116 -1.84 2.37 17.45; O117 -2.69 1.57 17.12; O118 -1.99 3.17 18.39; O119 1.79 3.66 20.06; N120 0.95 4.10 20.96; O121 1.25 4.27 22.09; O122 -0.21 4.32 20.47"}}, {"sort": "scission of its Hf–NO₃ bond", "equation": "Hf(NO₃)₄ → Hf(NO₃)₃* + NO₃*", "outcome": "DFT joined no sound path from the reactants to the product. A further search near the proposed top found a saddle.", "doubts": ["Some of these results are doubtful; see the notes after them."], "values": [{"quantity": "barrier, from the bound molecule to the highest saddle", "eV": {"HSE06-D3(BJ)": 0.18, "optB88-vdW": 0.28, "rev-vdW-DF2": 0.28, "ωB97M-V": 0.19}}, {"quantity": "energy of the highest saddle, from the reactants apart", "eV": {"optB88-vdW": -2.1, "rev-vdW-DF2": -1.75, "ωB97M-V": -2.37}}, {"quantity": "reaction energy with all the products on the surface, from the reactants apart", "eV": {"r²SCAN+rVV10": -2.81, "HSE06-D3(BJ)": -2.77, "optB88-vdW": -2.62, "rev-vdW-DF2": -2.27, "ωB97M-V": -2.88}, "agreement": "The slab's 5 methods with dispersion agree on the sign, and span 0.61 eV, or 22% of r²SCAN+rVV10's value."}], "states": [{"state": "the saddle", "lengths_Å": {"Hf106–O100": 2.07, "O114–Hf71": 3.0, "Hf106–O111": 5.7, "Hf106–O114": 3.76, "O100–Hf71": 2.19}, "imaginary_wavenumber_per_cm": 72, "bonded_neighbours_Å": {"Hf71": "O56 2.02, O80 2.05, O70 2.07, O61 2.09, O67 2.19, O100 2.19", "O100": "H101 0.97, Hf106 2.07, Hf71 2.19", "Hf106": "8 O at 2.07 to 2.31, N116 2.65, N120 2.68, N108 2.71", "O111": "N112 1.25", "O114": "N112 1.25"}, "bader_charges_e": {"Hf71": 2.72, "O100": -1.27, "Hf106": 2.73, "O111": -0.58, "O114": -0.58}, "gap_eV": {"r²SCAN+rVV10": 2.38, "HSE06-D3(BJ)": 3.53}, "dipole_e_Å": -0.15}, {"state": "the surface after the step", "is": "a minimum", "energy_eV": -2.81, "lengths_Å": {"Hf106–O100": 2.06, "O110–Hf73": 2.42, "Hf106–O107": 5.34, "Hf106–O110": 3.94}, "bonded_neighbours_Å": {"Hf73": "8 O at 2.06 to 2.42, N108 2.78", "O100": "H101 0.98, Hf106 2.06, Hf71 2.20", "Hf106": "8 O at 2.06 to 2.27, N120 2.68, N112 2.68, N116 2.69", "O107": "N108 1.20", "O110": "N108 1.27, Hf73 2.42"}, "bader_charges_e": {"Hf73": 2.72, "O100": -1.3, "Hf106": 2.73, "O107": -0.45, "O110": -0.61}, "gap_eV": {"r²SCAN+rVV10": 2.34, "HSE06-D3(BJ)": 3.5}, "band_edges_from_the_vacuum_eV": {"r²SCAN+rVV10": {"highest_filled": -6.53, "lowest_empty": -4.19}, "HSE06-D3(BJ)": {"highest_filled": -7.21, "lowest_empty": -3.71}}, "dipole_e_Å": -0.07, "other_bonds_since_the_reactants": "Hf71–O122, Hf73–N108, Hf73–O109 and O103–Hf106 formed, and Hf106–N108 parted"}], "notes_on_the_results": {"doubts": ["Its saddle is that of one stage of the reaction, and wasn't joined to the reactants and the product, so a higher one may lie on the way."]}}], "other_sorts_that_were_searched": [{"sort": "scission of its Hf–NO₃ bond", "equation": "Hf(NO₃)₄ → Hf(NO₃)₃* + NO₃*", "outcome": "Its path starts from a molecule that has already opened or lost a ligand, so it gives no barrier for the whole molecule."}], "rates": {"about": "Rates are by transition-state theory, from each named method's energies on r²SCAN+rVV10's structures, with a value for each temperature. The spread is the range of the methods' logarithms. rev-vdW-DF2 and optB88-vdW are close kin, so their agreement shows little. Gases are ideal, with their translation, rigid rotation, symmetry number and spin. Calculated vibrations are r²SCAN+rVV10's harmonic ones, of the whole molecule and of the surface's light atoms that it engages. A small imaginary one counts as real, and any under 50 cm⁻¹ is raised to that. Every site is taken to cover 0.2 nm², to match the calculated one, to ignore its neighbours and to trap each molecule that strikes it while it's empty. Desorption follows from that by detailed balance. “At once” marks a constant over kT/h, about 10¹³ s⁻¹, where this theory fails and no spread is given. A reaction's rate is how fast an unreacted site is converted for good, if that were its only reaction. A product can fall back until its by-product leaves, or until a further step uses it up, which is assumed to take a second. Only the time that a site spends unreacted is counted, so a rate can exceed that step's. The rate includes the wait for a molecule, so it can't exceed the collisions, and methods that all reach that limit may still differ on the barrier. Tunnelling, other conformers and a weakly bound molecule's free gliding are left out, so the spread isn't the whole error. These are single steps on an ideal face, and not rates of growth.", "celsius": [150, 250, 350, 450], "gas_pressure_Pa": 10, "log10_collisions_with_a_site_per_second": [4.1, 4.0, 4.0, 4.0], "the_whole_molecule": {"vibrations": "calculated", "entropy_of_adsorption_J_per_mol_K_at_250_C_and_1_bar": -246, "desorption": {"log10_prefactor_per_second_at_250_C": 20.7, "arrhenius_activation_energy_eV_at_250_C": {"r²SCAN+rVV10": 2.43, "rev-vdW-DF2": 1.93, "optB88-vdW": 2.28, "HSE06-D3(BJ)": 2.36, "ωB97M-V": 2.46}, "log10_rate_constant_per_second": {"r²SCAN+rVV10": [-8.3, -2.8, 1.0, 3.7], "rev-vdW-DF2": [-2.4, 2.0, 5.0, 7.2], "optB88-vdW": [-6.6, -1.3, 2.2, 4.7], "HSE06-D3(BJ)": [-7.5, -2.1, 1.5, 4.2], "ωB97M-V": [-8.7, -3.1, 0.7, 3.5], "spread": [6.3, 5.1, 4.3, 3.7]}}, "log10_share_of_sites_taken_if_it_did_not_react": {"r²SCAN+rVV10": [0.0, 0.0, 0.0, -0.2], "rev-vdW-DF2": [0.0, 0.0, -1.1, -3.2], "optB88-vdW": [0.0, 0.0, 0.0, -0.8], "HSE06-D3(BJ)": [0.0, 0.0, 0.0, -0.4], "ωB97M-V": [0.0, 0.0, 0.0, -0.1], "spread": [0.0, 0.0, 1.1, 3.1]}}, "reactions": [{"equation": "O–H* + Hf(NO₃)₄ → O–Hf(NO₃)₃* + HNO₃", "vibrations": "calculated", "over_its_transition_state_from_the_bound_molecule": {"log10_prefactor_per_second_at_250_C": 13.1, "arrhenius_activation_energy_eV_at_250_C": {"r²SCAN+rVV10": 0.99, "rev-vdW-DF2": 0.92, "optB88-vdW": 0.89, "HSE06-D3(BJ)": 1.0, "ωB97M-V": 0.94}, "log10_rate_constant_per_second": {"r²SCAN+rVV10": [1.3, 3.5, 5.1, 6.2], "rev-vdW-DF2": [2.1, 4.2, 5.7], "optB88-vdW": [2.5, 4.5, 5.9, 6.9], "HSE06-D3(BJ)": [1.2, 3.4, 5.0, 6.1], "ωB97M-V": [1.9, 4.0, 5.5, 6.5]}}, "log10_reverse_rate_constant_per_second": {"r²SCAN+rVV10": [9.0, 9.6, 10.0, 10.2], "rev-vdW-DF2": [9.6, 10.0, 10.3], "optB88-vdW": [9.5, 9.9, 10.3, 10.5], "HSE06-D3(BJ)": [9.2, 9.7, 10.1, 10.3], "ωB97M-V": [9.7, 10.0]}, "desorption_of_its_by_product": "at once", "log10_chance_that_a_colliding_molecule_reacts_before_it_leaves": {"r²SCAN+rVV10": [0.0, 0.0, 0.0, 0.0], "rev-vdW-DF2": [0.0, 0.0, -0.1, -0.6], "optB88-vdW": [0.0, 0.0, 0.0, 0.0], "HSE06-D3(BJ)": [0.0, 0.0, 0.0, 0.0], "ωB97M-V": [0.0, 0.0, 0.0, 0.0], "spread": [0.0, 0.0, 0.1, 0.6]}, "log10_rate_per_site_per_second_if_it_were_the_only_reaction": {"r²SCAN+rVV10": [1.3, 3.4, 4.0, 4.0], "rev-vdW-DF2": [2.1, 3.8, 3.9, 3.4], "optB88-vdW": [2.5, 3.9, 4.0, 4.0], "HSE06-D3(BJ)": [1.2, 3.3, 4.0, 4.0], "ωB97M-V": [1.9, 3.7, 4.0, 4.0], "spread": [1.3, 0.6, 0.1, 0.6]}}, {"equation": "Hf(NO₃)₄ → Hf(NO₃)₃* + NO₃*", "note": "By r²SCAN+rVV10 at 250 °C its product mostly falls back, so its rate rests on the assumed further step, and would be higher if that is quicker.", "vibrations": "calculated", "over_its_transition_state_from_the_bound_molecule": {"log10_prefactor_per_second_at_250_C": 13.8, "arrhenius_activation_energy_eV_at_250_C": {"r²SCAN+rVV10": 0.27, "rev-vdW-DF2": 0.29, "optB88-vdW": 0.3, "HSE06-D3(BJ)": 0.2, "ωB97M-V": 0.2}, "log10_rate_constant_per_second": {"rev-vdW-DF2": [10.3, 10.9, 11.4, 11.7], "optB88-vdW": [10.2, 10.9, 11.4, 11.7], "HSE06-D3(BJ)": [11.4, 12.2, 12.4], "ωB97M-V": [11.3, 11.8, 12.1, 12.4]}}, "log10_reverse_rate_constant_per_second": {"rev-vdW-DF2": [6.9, 8.0, 8.8, 9.4], "optB88-vdW": [6.9, 8.1, 8.8, 9.4], "HSE06-D3(BJ)": [7.3, 8.4, 9.1, 9.6], "ωB97M-V": [7.1, 8.2, 8.9, 9.5]}, "log10_rate_of_first_reaching_its_product_per_site_per_second": {"r²SCAN+rVV10": [4.1, 4.0, 4.0, 4.0], "rev-vdW-DF2": [4.1, 4.0, 4.0, 4.0], "optB88-vdW": [4.1, 4.0, 4.0, 4.0], "HSE06-D3(BJ)": [4.1, 4.0, 4.0, 4.0], "ωB97M-V": [4.1, 4.0, 4.0, 4.0], "spread": [0.0, 0.0, 0.0, 0.0]}, "log10_rate_per_site_per_second_if_it_were_the_only_reaction": {"r²SCAN+rVV10": [3.7, 3.2, 2.9, 2.4], "rev-vdW-DF2": [3.3, 2.9, 1.5, -0.8], "optB88-vdW": [3.3, 2.8, 2.5, 1.5], "HSE06-D3(BJ)": [3.8, 3.4, 3.0, 2.4], "ωB97M-V": [3.9, 3.5, 3.1, 2.7], "spread": [0.6, 0.7, 1.6, 3.5]}}]}, "notes_on_the_results": {"doubts": ["The lowest pose, at -2.86 eV in r²SCAN+rVV10, has one of the molecule's own bonds open. It isn't taken as the bound molecule, as a reaction's path opens such a bond on its way. That can be easy, and a molecule that settles in that pose is held more firmly, and may face higher barriers, than is given.", "No result was reached for scission of its Hf–NO₃ bond, which might be fast."]}, "run_times": ["placing of the adsorbate's starts, by geometry alone: 4 s on 4 vCPUs (AMD EPYC).", "relaxations with a learned potential, and not DFT, 2 runs (122 atoms): 3 to 61 s each on one shared H100.", "anneals by molecular dynamics, and relaxations with a learned potential, and not DFT, 4 runs (117 to 122 atoms): 44 to 54 s each on one shared H100.", "search for poses with the learned potential PET-MAD-S 1.6.0 and D3 (122 atoms): 1,506 s on 16 vCPUs (AMD EPYC).", "r²SCAN+rVV10 relaxation, with the learned potential PET-MAD choosing the steps, 14 runs (105 to 122 atoms): 51 to 570 s each on 16 vCPUs (AMD EPYC, Intel Xeon).", "r²SCAN+rVV10 single point, with a search for lower electronic states, 21 runs (105 to 122 atoms): 91 to 450 s each on 16 vCPUs (AMD EPYC, Intel Xeon).", "r²SCAN+rVV10 relaxation of a molecule in the DFT code, with the learned potential PET-MAD choosing the steps (17 atoms): 43 s on 16 vCPUs (AMD EPYC).", "r²SCAN+rVV10 single point of a molecule in the DFT code, with a search for lower electronic states (17 atoms): 58 s on 16 vCPUs (AMD EPYC).", "search for the step's paths with the learned potential PET-MAD and D3(BJ), 2 runs (122 atoms): 6,370 to 7,075 s each on 16 vCPUs (AMD EPYC).", "first guesses at the step's saddles with the learned potential PET-MAD and D3(BJ), 2 runs (122 atoms): 370 to 413 s each on 16 vCPUs (AMD EPYC).", "searches for saddles and their ends with a learned potential, and not DFT, 6 runs (122 atoms): 56 to 786 s each on one shared H100.", "turning groups about their bonds, with no energies, 2 runs: 2 s each on 4 vCPUs (Intel Xeon).", "checks of the proposed structures with the learned potential PET-MAD and D3(BJ), 2 runs (122 atoms): 219 to 821 s each on 8 vCPUs (Intel Xeon).", "r²SCAN+rVV10 search for saddles and their ends in the DFT code, with the learned potential PET-MAD choosing the steps, 2 runs (122 atoms): 2,104 to 2,399 s each on 32 vCPUs (Intel Xeon).", "r²SCAN+rVV10 search for saddles and their ends in the DFT code, with the learned potential PET-MAD choosing the steps, 2 runs (122 atoms): 122 to 284 s each on one H100.", "rev-vdW-DF2 single point of a molecule in the DFT code, with a search for lower electronic states (17 atoms): 25 s on 16 vCPUs (AMD EPYC).", "optB88-vdW single point of a molecule in the DFT code, with a search for lower electronic states (17 atoms): 22 s on 16 vCPUs (AMD EPYC).", "HSE06-D3(BJ) single point of a molecule in the DFT code, with a search for lower electronic states (17 atoms): 12 s on one H100.", "ωB97M-V single point of a molecule in the DFT code, with a search for lower electronic states (17 atoms): 20 s on one H100.", "rev-vdW-DF2 single point, with a search for lower electronic states, 4 runs (105 to 122 atoms): 53 to 188 s each on 16 vCPUs (AMD EPYC, Intel Xeon).", "optB88-vdW single point, with a search for lower electronic states, 4 runs (105 to 122 atoms): 46 to 295 s each on 16 vCPUs (AMD EPYC, Intel Xeon).", "HSE06-D3(BJ) single point, with a search for lower electronic states (105 atoms): 24 s on one H200.", "ωB97M-V single point, with a search for lower electronic states (105 atoms): 50 s on one H200.", "rev-vdW-DF2 single points on 5 structures in the DFT code, with a search for lower electronic states (122 atoms): 517 s on 16 vCPUs (Intel Xeon).", "optB88-vdW single points on 5 structures in the DFT code, with a search for lower electronic states (122 atoms): 425 s on 16 vCPUs (Intel Xeon).", "HSE06-D3(BJ) single points on 5 structures in the DFT code, with a search for lower electronic states (122 atoms): 7,157 s on 16 vCPUs (Intel Xeon).", "ωB97M-V single points on 5 structures in the DFT code, with a search for lower electronic states (122 atoms): 13,798 s on 16 vCPUs (AMD EPYC).", "r²SCAN+rVV10 search for saddles and their ends in the DFT code, with the learned potential PET-MAD choosing the steps, 3 runs (122 atoms): 5,470 to 10,011 s each on 16 vCPUs (AMD EPYC, Intel Xeon).", "r²SCAN+rVV10 relaxation of a molecule in the DFT code, with the learned potential PET-MAD choosing the steps (5 atoms): 23 s on 8 vCPUs (AMD EPYC).", "r²SCAN+rVV10 single point of a molecule in the DFT code, with a search for lower electronic states (5 atoms): 19 s on 8 vCPUs (AMD EPYC).", "rev-vdW-DF2 single point of a molecule in the DFT code, with a search for lower electronic states (5 atoms): 29 s on 8 vCPUs (Intel Xeon).", "optB88-vdW single point of a molecule in the DFT code, with a search for lower electronic states (5 atoms): 28 s on 8 vCPUs (Intel Xeon).", "HSE06-D3(BJ) single point of a molecule in the DFT code, with a search for lower electronic states (5 atoms): 37 s on 8 vCPUs (Intel Xeon).", "ωB97M-V single point of a molecule in the DFT code, with a search for lower electronic states (5 atoms): 133 s on 8 vCPUs (Intel Xeon).", "rev-vdW-DF2 single points on 6 structures in the DFT code, with a search for lower electronic states (122 atoms): 1,072 s on 16 vCPUs (Intel Xeon).", "optB88-vdW single points on 6 structures in the DFT code, with a search for lower electronic states (122 atoms): 366 s on 16 vCPUs (AMD EPYC).", "HSE06-D3(BJ) single points on 6 structures in the DFT code, with a search for lower electronic states (122 atoms): 5,279 s on 16 vCPUs (Intel Xeon).", "a run of the DFT code that needed more memory (122 atoms): 10,899 s on 16 vCPUs (AMD EPYC).", "ωB97M-V single points on 6 structures in the DFT code, with a search for lower electronic states (122 atoms): 6,351 s on 32 vCPUs (AMD EPYC).", "search for the lowest product with the learned potential PET-MAD and D3(BJ) (122 atoms): 1,477 s on 16 vCPUs (AMD EPYC).", "r²SCAN+rVV10 search near a path's top in the DFT code, with the learned potential PET-MAD choosing the steps (122 atoms): 334 s on 16 vCPUs (AMD EPYC).", "HSE06-D3(BJ) single point, with a search for lower electronic states, 3 runs (122 atoms): 403 to 1,102 s each on 16 vCPUs (AMD EPYC, Intel Xeon).", "ωB97M-V single point, with a search for lower electronic states, 3 runs (122 atoms): 1,693 to 5,777 s each on 16 vCPUs (AMD EPYC, Intel Xeon).", "r²SCAN+rVV10 force constants by finite differences in the DFT code, 25 runs (17 to 122 atoms): 505 to 1,854 s each on 16 vCPUs (AMD EPYC, Intel Xeon).", "r²SCAN+rVV10 force constants by finite differences in the DFT code (5 atoms): 535 s on 8 vCPUs (Intel Xeon)."]}